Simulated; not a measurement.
{"formula": "BaPbSi2O6", "space_group": "Cmcm", "property": "elastic stiffness", "method": {"name": "r²SCAN, from the stresses under strains of about 1% with the atoms relaxed, at 0 K", "program": "dft", "known_error": "In our tests of r²SCAN on semiconductors and insulators without moments, the bulk modulus was typically 6% from the measured one (167 crystals), and the shear modulus 4%, mostly too high (57)."}, "notes": ["The constants are the independent ones, in Voigt's notation, with x along a and y in the plane of a and b.", "The first three moduli are a polycrystal's, as Hill's means of Reuss's and Voigt's bounds, and they give the sound speeds and the Debye temperature. The hydrostatic bulk modulus is a single crystal's, in the limit of zero pressure. The minimum conductivity is Cahill's estimate of what vibrations alone would carry in the same solid fully disordered, at high temperature, and isn't the crystal's.", "An elastically stable crystal can still have unstable vibrations.", "The values leave out spin–orbit coupling.", "The remaining notes are on the crystal's structure and ground state.", "The gap in r²SCAN is typically 20 to 30% too narrow, by our tests.", "With spin–orbit coupling a gap in r²SCAN is usually too narrow, so it needn't be nearer the real one than the gap without."], "values": {"bulk_modulus_GPa": 68.0, "shear_modulus_GPa": 37.3, "young_modulus_GPa": 94.6, "poisson_ratio": 0.27, "elastically_stable": true, "elastic_constants_GPa": {"C11": 152, "C12": 23.1, "C13": 34.1, "C22": 120, "C23": 25.2, "C33": 188, "C44": 35.8, "C55": 30.6, "C66": 16.9}, "density_g_per_cm3": 5.26, "hydrostatic_bulk_modulus_GPa": 66.7, "bulk_modulus_bounds_GPa": [66.7, 69.4], "shear_modulus_bounds_GPa": [32.8, 41.8], "universal_anisotropy_index": 1.4, "bulk_over_shear_modulus": 1.82, "young_moduli_along_x_y_z_GPa": [143, 114, 177], "linear_compressibilities_along_x_y_z_per_TPa": [4.77, 6.65, 3.57], "longitudinal_sound_speed_km_per_s": 4.73, "transverse_sound_speed_km_per_s": 2.66, "mean_sound_speed_km_per_s": 2.96, "debye_temperature_K": 352, "minimum_lattice_thermal_conductivity_W_per_m_K": 0.89}, "structure": {"cell": {"a": 5.527, "b": 15.481, "c": 7.326}, "sites": [["Ba", "4c", 0, 0.281, 0.25], ["Pb", "4c", 0, 0.5743, 0.25], ["Si", "8f", 0, 0.1043, 0.5298], ["O", "4a", 0, 0, 0], ["O", "4c", 0, 0.876, 0.25], ["O", "16h", 0.2422, 0.1476, 0.0504]], "relaxed_in": "r²SCAN", "starting_structure": "a measured one from the Crystallography Open Database"}, "ground_state": {"method": "r²SCAN", "program": "dft", "energy_above_hull_meV_per_atom": 0, "magnetic_order": "none"}, "run_times": {"this_property": ["r²SCAN relaxation in a fixed cell for the elastic constants, 7 runs (20 atoms, 72 k-points): from 10 s (1 step) to 25 s (6 steps) on 16 vCPUs (AMD EPYC), summing to 2.4 min."]}}